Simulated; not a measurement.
{"material": "amorphous Dy₀.₉Si₀.₁O₁.₅₅ on 4H-SiC", "family": "amorphous insulators on GaN and silicon carbide", "design": {"channel": "4H-SiC", "host": "Dy", "guest": "Si", "share": 0.1, "nitrogen": 0}, "what": "one periodic stack of amorphous Dy₀.₉Si₀.₁O₁.₅₅ and 4H-SiC(0001), with two interfaces", "formula": "Dy32C120H24O68Si124", "method": "Quenched from the melt with the learned potential PET-MAD, and partly relaxed in r²SCAN (our DFT code) with the channel's inner planes held. The barriers use this stack's line-up, HSE06 edges for the channel, and dielectric-dependent PBE0 edges for the vibrating glass. The channel is two mirrored halves, whose backs are capped with hydrogen and face each other across a gap.", "check_against_measurements": {"summary": "Barriers for holes were compared with 18 photoemission values from three groups, mostly of simple oxides on GaN. A change of insulator within one group's values was 0.63 eV off, against 1.03 eV for predicting no change, but among the metal oxides alone it was hardly better than predicting no change. Barriers for electrons failed the same check (1.6 eV off, no better than no change), and oxynitrides, the interface's own dipole and the other properties are unchecked.", "properties": {"barrier for holes": {"bar": "missed, with an error in a change of 0.63 eV, where 0.5 was allowed and predicting no change gives 1.03", "least_change_taken_as_resolved": "0.65 eV"}}, "failed": {"barrier for electrons": "an error in a change of 1.63 eV, against a bar of 0.50 and 1.60 for predicting no change"}}, "known_limit": "Against 12 measured cases on GaN and SiC, ten of this method's conduction edges were within about 0.8 eV, as often high as low. MgO's was about 3 eV too low, and that of an oxide of Al and Ti 1.5 eV too high. So a change in the barrier for electrons between insulators was no better than predicting none. Where our DFT code holds a lanthanide's 4f shell in the core, it uses pslibrary's PAW files with an added f projector. That projector was set by agreement with VASP, so a repeat in VASP isn't wholly independent.", "caveats": ["The learned potential treated Dy as Y. DFT has Dy with its 4f shell in the core, so the edges leave out any 4f levels.", "By our own rule, a cell is partly crystallised if its cations' strongest Bragg peak is over half a perfect crystal's. Glassy ones have 0.15 to 0.4 of it, and some lie between.", "The hybrid's gaps of these glasses can miss those of real films by about 2 eV either way. Silica's is 9.9 eV against a measured 8.9 (Afanas'ev and Stesmans, 2000), and MgO's barriers on GaN are 2.3 eV for holes and 0.1 for electrons, against a measured 1.2 and 2.8 (Supardan and colleagues, 2019)."], "quench_ps": 13.8, "partly_crystallised": false, "strongest_bragg_peak_of_the_cations": 0.282, "barriers_ev": {"electrons": 1.153, "holes": 1.335}, "r2scan_gap_at_one_k_point_ev": 1.277, "largest_force_left_ev_angstrom": 0.089, "structure_from_learned_potential": {"lattice_angstrom": [[9.228, 5.328, 0.0], [-9.228, 5.328, 0.0], [0.0, 0.0, 44.895]], "sites_fractional": [["Si", 0.0022, 0.5006, 0.6126], ["Si", 0.1689, 0.8358, 0.6123], ["Si", 0.0048, 0.0078, 0.6121], ["Si", 0.1721, 0.3377, 0.6112], ["Si", 0.3342, 0.6686, 0.6077], ["Si", 0.3343, 0.1707, 0.6117], ["Si", 0.5043, 0.508, 0.6112], ["Si", 0.6646, 0.8376, 0.6115], ["Si", 0.4943, 0.001, 0.6108], ["Si", 0.6673, 0.3376, 0.6118], ["Si", 0.8351, 0.6758, 0.6124], ["Si", 0.8327, 0.171, 0.6087], ["C", 0.1653, 0.6677, 0.5972], ["C", 0.3308, 0.0025, 0.5966], ["C", 0.1696, 0.1713, 0.5967], ["C", 0.3357, 0.5032, 0.5961], ["C", 0.499, 0.8369, 0.5963], ["C", 0.5014, 0.3376, 0.5972], ["C", 0.6693, 0.6729, 0.5966], ["C", 0.8347, 0.0031, 0.5968], ["C", 0.6634, 0.1689, 0.5964], ["C", 0.8364, 0.5052, 0.5984], ["C", 0.0033, 0.8384, 0.5977], ["C", 0.0039, 0.3378, 0.5966], ["Si", 0.166, 0.6666, 0.5546], ["Si", 0.3324, 0.0006, 0.5547], ["Si", 0.167, 0.1671, 0.5548], ["Si", 0.3338, 0.5003, 0.5542], ["Si", 0.5, 0.8339, 0.5542], ["Si", 0.5003, 0.3338, 0.555], ["Si", 0.6675, 0.6678, 0.5548], ["Si", 0.8338, 0.0001, 0.5548], ["Si", 0.6655, 0.1671, 0.5545], ["Si", 0.8338, 0.5009, 0.5554], ["Si", 0.0006, 0.8344, 0.5553], ["Si", 0.0009, 0.3344, 0.5546], ["C", 0.1667, 0.5, 0.5404], ["C", 0.3333, 0.8333, 0.5404], ["C", 0.1667, 1.0, 0.5404], ["C", 0.3333, 0.3333, 0.5404], ["C", 0.5, 0.6667, 0.5404], ["C", 0.5, 0.1667, 0.5404], ["C", 0.6667, 0.5, 0.5404], ["C", 0.8333, 0.8333, 0.5404], ["C", 0.6667, 1.0, 0.5404], ["C", 0.8333, 0.3333, 0.5404], ["C", 0.0, 0.6667, 0.5404], ["C", 0.0, 0.1667, 0.5404], ["Si", 0.1667, 0.5, 0.4982], ["Si", 0.3333, 0.8333, 0.4982], ["Si", 0.1667, 1.0, 0.4982], ["Si", 0.3333, 0.3333, 0.4982], ["Si", 0.5, 0.6667, 0.4982], ["Si", 0.5, 0.1667, 0.4982], ["Si", 0.6667, 0.5, 0.4982], ["Si", 0.8333, 0.8333, 0.4982], ["Si", 0.6667, 1.0, 0.4982], ["Si", 0.8333, 0.3333, 0.4982], ["Si", 0.0, 0.6667, 0.4982], ["Si", 0.0, 0.1667, 0.4982], ["C", 0.1667, 0.6667, 0.4842], ["C", 0.3333, 0.0, 0.4842], ["C", 0.1667, 0.1667, 0.4842], ["C", 0.3333, 0.5, 0.4842], ["C", 0.5, 0.8333, 0.4842], ["C", 0.5, 0.3333, 0.4842], ["C", 0.6667, 0.6667, 0.4842], ["C", 0.8333, 0.0, 0.4842], ["C", 0.6667, 0.1667, 0.4842], ["C", 0.8333, 0.5, 0.4842], ["C", 0.0, 0.8333, 0.4842], ["C", 0.0, 0.3333, 0.4842], ["Si", 0.1667, 0.6667, 0.4421], ["Si", 0.3333, 0.0, 0.4421], ["Si", 0.1667, 0.1667, 0.4421], ["Si", 0.3333, 0.5, 0.4421], ["Si", 0.5, 0.8333, 0.4421], ["Si", 0.5, 0.3333, 0.4421], ["Si", 0.6667, 0.6667, 0.4421], ["Si", 0.8333, 0.0, 0.4421], ["Si", 0.6667, 0.1667, 0.4421], ["Si", 0.8333, 0.5, 0.4421], ["Si", 0.0, 0.8333, 0.4421], ["Si", 0.0, 0.3333, 0.4421], ["C", 1.0, 0.5, 0.4283], ["C", 0.1667, 0.8333, 0.4283], ["C", 0.0, 0.0, 0.4283], ["C", 0.1667, 0.3333, 0.4283], ["C", 0.3333, 0.6667, 0.4283], ["C", 0.3333, 0.1667, 0.4283], ["C", 0.5, 0.5, 0.4283], ["C", 0.6667, 0.8333, 0.4283], ["C", 0.5, 1.0, 0.4283], ["C", 0.6667, 0.3333, 0.4283], ["C", 0.8333, 0.6667, 0.4283], ["C", 0.8333, 0.1667, 0.4283], ["Si", 1.0, 0.5, 0.3861], ["Si", 0.1667, 0.8333, 0.3861], ["Si", 0.0, 0.0, 0.3861], ["Si", 0.1667, 0.3333, 0.3861], ["Si", 0.3333, 0.6667, 0.3861], ["Si", 0.3333, 0.1667, 0.3861], ["Si", 0.5, 0.5, 0.3861], ["Si", 0.6667, 0.8333, 0.3861], ["Si", 0.5, 1.0, 0.3861], ["Si", 0.6667, 0.3333, 0.3861], ["Si", 0.8333, 0.6667, 0.3861], ["Si", 0.8333, 0.1667, 0.3861], ["C", 0.1667, 0.6667, 0.372], ["C", 0.3333, 0.0, 0.372], ["C", 0.1667, 0.1667, 0.372], ["C", 0.3333, 0.5, 0.372], ["C", 0.5, 0.8333, 0.372], ["C", 0.5, 0.3333, 0.372], ["C", 0.6667, 0.6667, 0.372], ["C", 0.8333, 0.0, 0.372], ["C", 0.6667, 0.1667, 0.372], ["C", 0.8333, 0.5, 0.372], ["C", 0.0, 0.8333, 0.372], ["C", 0.0, 0.3333, 0.372], ["H", 0.1667, 0.6667, 0.3482], ["H", 0.3333, 0.0, 0.3482], ["H", 0.1667, 0.1667, 0.3482], ["H", 0.3333, 0.5, 0.3482], ["H", 0.5, 0.8333, 0.3482], ["H", 0.5, 0.3333, 0.3482], ["H", 0.6667, 0.6667, 0.3482], ["H", 0.8333, 0.0, 0.3482], ["H", 0.6667, 0.1667, 0.3482], ["H", 0.8333, 0.5, 0.3482], ["H", 0.0, 0.8333, 0.3482], ["H", 0.0, 0.3333, 0.3482], ["Si", 0.9989, 0.5012, 0.9998], ["Si", 0.1712, 0.8363, 0.9988], ["Si", 0.9975, 0.997, 0.9972], ["Si", 0.1601, 0.3293, 0.9979], ["Si", 0.3293, 0.6658, 0.0033], ["Si", 0.3291, 0.1668, 0.9985], ["Si", 0.4953, 0.5016, 0.9992], ["Si", 0.6621, 0.8325, 0.9979], ["Si", 0.5022, 0.0061, 0.0014], ["Si", 0.6668, 0.335, 0.0017], ["Si", 0.8284, 0.6629, 0.9983], ["Si", 0.8344, 0.1685, 0.0022], ["C", 0.1647, 0.6681, 0.0146], ["C", 0.3347, 0.0031, 0.0139], ["C", 0.1628, 0.1648, 0.0132], ["C", 0.3282, 0.4971, 0.014], ["C", 0.499, 0.8362, 0.0138], ["C", 0.4982, 0.3346, 0.0132], ["C", 0.6639, 0.6678, 0.0132], ["C", 0.831, 0.9982, 0.013], ["C", 0.6674, 0.1689, 0.0157], ["C", 0.8318, 0.5004, 0.0144], ["C", 0.9993, 0.8313, 0.0123], ["C", 0.9994, 0.3346, 0.0145], ["Si", 0.1662, 0.6669, 0.0563], ["Si", 0.3333, 0.0007, 0.0559], ["Si", 0.1657, 0.1661, 0.0552], ["Si", 0.3321, 0.499, 0.0561], ["Si", 0.4998, 0.8336, 0.0562], ["Si", 0.4995, 0.3337, 0.0557], ["Si", 0.6666, 0.6672, 0.0554], ["Si", 0.8333, 0.9991, 0.0555], ["Si", 0.6668, 0.1672, 0.057], ["Si", 0.8331, 0.5004, 0.0561], ["Si", 0.9998, 0.8331, 0.055], ["Si", 0.0004, 0.3336, 0.0561], ["C", 0.1667, 0.5, 0.07], ["C", 0.3333, 0.8333, 0.07], ["C", 0.1667, 1.0, 0.07], ["C", 0.3333, 0.3333, 0.07], ["C", 0.5, 0.6667, 0.07], ["C", 0.5, 0.1667, 0.07], ["C", 0.6667, 0.5, 0.07], ["C", 0.8333, 0.8333, 0.07], ["C", 0.6667, 1.0, 0.07], ["C", 0.8333, 0.3333, 0.07], ["C", 0.0, 0.6667, 0.07], ["C", 0.0, 0.1667, 0.07], ["Si", 0.1667, 0.5, 0.1122], ["Si", 0.3333, 0.8333, 0.1122], ["Si", 0.1667, 1.0, 0.1122], ["Si", 0.3333, 0.3333, 0.1122], ["Si", 0.5, 0.6667, 0.1122], ["Si", 0.5, 0.1667, 0.1122], ["Si", 0.6667, 0.5, 0.1122], ["Si", 0.8333, 0.8333, 0.1122], ["Si", 0.6667, 1.0, 0.1122], ["Si", 0.8333, 0.3333, 0.1122], ["Si", 0.0, 0.6667, 0.1122], ["Si", 0.0, 0.1667, 0.1122], ["C", 0.1667, 0.6667, 0.1262], ["C", 0.3333, 0.0, 0.1262], ["C", 0.1667, 0.1667, 0.1262], ["C", 0.3333, 0.5, 0.1262], ["C", 0.5, 0.8333, 0.1262], ["C", 0.5, 0.3333, 0.1262], ["C", 0.6667, 0.6667, 0.1262], ["C", 0.8333, 0.0, 0.1262], ["C", 0.6667, 0.1667, 0.1262], ["C", 0.8333, 0.5, 0.1262], ["C", 0.0, 0.8333, 0.1262], ["C", 0.0, 0.3333, 0.1262], ["Si", 0.1667, 0.6667, 0.1683], ["Si", 0.3333, 0.0, 0.1683], ["Si", 0.1667, 0.1667, 0.1683], ["Si", 0.3333, 0.5, 0.1683], ["Si", 0.5, 0.8333, 0.1683], ["Si", 0.5, 0.3333, 0.1683], ["Si", 0.6667, 0.6667, 0.1683], ["Si", 0.8333, 0.0, 0.1683], ["Si", 0.6667, 0.1667, 0.1683], ["Si", 0.8333, 0.5, 0.1683], ["Si", 0.0, 0.8333, 0.1683], ["Si", 0.0, 0.3333, 0.1683], ["C", 1.0, 0.5, 0.1822], ["C", 0.1667, 0.8333, 0.1822], ["C", 0.0, 0.0, 0.1822], ["C", 0.1667, 0.3333, 0.1822], ["C", 0.3333, 0.6667, 0.1822], ["C", 0.3333, 0.1667, 0.1822], ["C", 0.5, 0.5, 0.1822], ["C", 0.6667, 0.8333, 0.1822], ["C", 0.5, 1.0, 0.1822], ["C", 0.6667, 0.3333, 0.1822], ["C", 0.8333, 0.6667, 0.1822], ["C", 0.8333, 0.1667, 0.1822], ["Si", 1.0, 0.5, 0.2243], ["Si", 0.1667, 0.8333, 0.2243], ["Si", 0.0, 0.0, 0.2243], ["Si", 0.1667, 0.3333, 0.2243], ["Si", 0.3333, 0.6667, 0.2243], ["Si", 0.3333, 0.1667, 0.2243], ["Si", 0.5, 0.5, 0.2243], ["Si", 0.6667, 0.8333, 0.2243], ["Si", 0.5, 1.0, 0.2243], ["Si", 0.6667, 0.3333, 0.2243], ["Si", 0.8333, 0.6667, 0.2243], ["Si", 0.8333, 0.1667, 0.2243], ["C", 0.1667, 0.6667, 0.2384], ["C", 0.3333, 0.0, 0.2384], ["C", 0.1667, 0.1667, 0.2384], ["C", 0.3333, 0.5, 0.2384], ["C", 0.5, 0.8333, 0.2384], ["C", 0.5, 0.3333, 0.2384], ["C", 0.6667, 0.6667, 0.2384], ["C", 0.8333, 0.0, 0.2384], ["C", 0.6667, 0.1667, 0.2384], ["C", 0.8333, 0.5, 0.2384], ["C", 0.0, 0.8333, 0.2384], ["C", 0.0, 0.3333, 0.2384], ["H", 0.1667, 0.6667, 0.2622], ["H", 0.3333, 0.0, 0.2622], ["H", 0.1667, 0.1667, 0.2622], ["H", 0.3333, 0.5, 0.2622], ["H", 0.5, 0.8333, 0.2622], ["H", 0.5, 0.3333, 0.2622], ["H", 0.6667, 0.6667, 0.2622], ["H", 0.8333, 0.0, 0.2622], ["H", 0.6667, 0.1667, 0.2622], ["H", 0.8333, 0.5, 0.2622], ["H", 0.0, 0.8333, 0.2622], ["H", 0.0, 0.3333, 0.2622], ["O", 0.0163, 0.0577, 0.8388], ["O", 0.8347, 0.8241, 0.7223], ["Dy", 0.8435, 0.9735, 0.7948], ["Dy", 0.6368, 0.3429, 0.7407], ["O", 0.1629, 0.7868, 0.7825], ["Dy", 0.2167, 0.4727, 0.8648], ["O", 0.1463, 0.3212, 0.9623], ["O", 0.8358, 0.7768, 0.9053], ["O", 0.8273, 0.1493, 0.8195], ["O", 0.9766, 0.1657, 0.7663], ["O", 0.6407, 0.9952, 0.7665], ["Si", 0.2741, 0.4711, 0.732], ["O", 0.0318, 0.9497, 0.7823], ["O", 0.8302, 0.1863, 0.6444], ["Dy", 0.4377, 0.3595, 0.6803], ["O", 0.0031, 0.5078, 0.9645], ["O", 0.6551, 0.8422, 0.6471], ["O", 0.362, 0.8677, 0.7066], ["O", 0.0416, 0.6904, 0.7028], ["O", 0.5323, 0.5984, 0.907], ["Dy", 0.6388, 0.6488, 0.7404], ["Dy", 0.3581, 0.0198, 0.9282], ["O", 0.7067, 0.189, 0.9158], ["Dy", 0.2624, 0.1695, 0.7618], ["Dy", 0.8136, 0.9425, 0.9257], ["O", 0.2451, 0.2719, 0.8713], ["O", 0.9656, 0.1588, 0.9088], ["O", 0.4467, 0.2529, 0.9093], ["Dy", 0.6356, 0.163, 0.8043], ["O", 0.664, 0.7313, 0.7902], ["Dy", 0.4126, 0.6577, 0.9346], ["O", 0.3233, 0.1606, 0.9628], ["O", 0.8042, 0.3255, 0.7059], ["O", 0.5313, 0.0375, 0.9643], ["O", 0.835, 0.6889, 0.6488], ["Dy", 0.8285, 0.8879, 0.6762], ["Dy", 0.0963, 0.9028, 0.8242], ["O", 0.2931, 0.3317, 0.7218], ["O", 0.3746, 0.7488, 0.7936], ["O", 0.4158, 0.6584, 0.8489], ["Dy", 0.648, 0.1464, 0.6749], ["O", 0.6959, 0.4829, 0.8831], ["Dy", 0.1937, 0.2029, 0.9222], ["Dy", 0.7217, 0.5513, 0.8027], ["O", 0.4902, 0.1915, 0.7017], ["O", 0.1571, 0.4729, 0.708], ["Dy", 0.8391, 0.5316, 0.6803], ["Si", 0.6814, 0.1788, 0.9505], ["Dy", 0.005, 0.7634, 0.9297], ["Si", 0.2252, 0.7241, 0.8085], ["Si", 0.1784, 0.2003, 0.8389], ["O", 0.2263, 0.4799, 0.9125], ["Dy", 0.0099, 0.3511, 0.7941], ["Dy", 0.0033, 0.3892, 0.9251], ["Dy", 0.4245, 0.5647, 0.8016], ["O", 0.5384, 0.4967, 0.8348], ["Dy", 0.8118, 0.1553, 0.7389], ["O", 0.671, 0.3406, 0.6486], ["Dy", 0.214, 0.6756, 0.681], ["O", 0.1088, 0.5618, 0.8206], ["O", 0.5105, 0.4285, 0.7704], ["O", 0.3942, 0.8375, 0.9113], ["O", 0.9766, 0.3727, 0.8708], ["O", 0.161, 0.9839, 0.9107], ["O", 0.8058, 0.5867, 0.7575], ["O", 0.182, 0.3438, 0.6474], ["O", 0.4794, 0.9964, 0.6468], ["O", 0.6429, 0.8314, 0.9619], ["Dy", 0.4076, 0.901, 0.7541], ["O", 0.1932, 0.0084, 0.7282], ["O", 0.8139, 0.6429, 0.9625], ["O", 0.1789, 0.8268, 0.6485], ["O", 0.2547, 0.8291, 0.8377], ["O", 0.4249, 0.6257, 0.7301], ["O", 0.9848, 0.9854, 0.9611], ["O", 0.64, 0.4965, 0.7055], ["O", 0.334, 0.1715, 0.6482], ["O", 0.6705, 0.3184, 0.9642], ["O", 0.1938, 0.8434, 0.9631], ["O", 0.9971, 0.5878, 0.9054], ["Dy", 0.668, 0.6863, 0.869], ["Dy", 0.0072, 0.7938, 0.7437], ["O", 0.7974, 0.3111, 0.7706], ["O", 0.0108, 0.4993, 0.6501], ["O", 0.7199, 0.3731, 0.8284], ["O", 0.8284, 0.0825, 0.6954], ["Dy", 0.9014, 0.5305, 0.862], ["Dy", 0.4573, 0.8682, 0.8657], ["Dy", 0.8075, 0.1455, 0.8691], ["O", 0.8854, 0.7083, 0.8362], ["O", 0.6846, 0.9095, 0.8787], ["O", 0.4577, 0.1254, 0.7689], ["O", 0.1872, 0.3406, 0.8216], ["Dy", 0.6179, 0.4718, 0.9288], ["O", 0.8194, 0.1738, 0.9653], ["O", 0.5022, 0.515, 0.6466], ["O", 0.4822, 0.5039, 0.9634], ["Dy", 0.0059, 0.2947, 0.6762], ["Dy", 0.2822, 0.0024, 0.6846], ["Dy", 0.5119, 0.3003, 0.8606], ["O", 0.011, 0.0168, 0.6483], ["O", 0.5679, 0.1015, 0.8532], ["O", 0.2845, 0.1494, 0.8232], ["O", 0.2212, 0.451, 0.7667]]}, "structure_after_r2scan": {"lattice_angstrom": [[9.228, 5.328, 0.0], [-9.228, 5.328, 0.0], [0.0, 0.0, 44.895]], "sites_fractional": [["Si", 0.0014, 0.4983, 0.6118], ["Si", 0.1699, 0.8328, 0.6125], ["Si", 0.0028, 0.0051, 0.6123], ["Si", 0.1712, 0.3378, 0.6101], ["Si", 0.3356, 0.6677, 0.6017], ["Si", 0.3333, 0.1675, 0.6123], ["Si", 0.5057, 0.5037, 0.6113], ["Si", 0.6661, 0.8348, 0.6109], ["Si", 0.4949, 0.0006, 0.6108], ["Si", 0.6674, 0.3329, 0.6119], ["Si", 0.8346, 0.6695, 0.6123], ["Si", 0.8375, 0.1708, 0.6094], ["C", 0.1665, 0.666, 0.5966], ["C", 0.3309, 0.0007, 0.5968], ["C", 0.1685, 0.1691, 0.5971], ["C", 0.3379, 0.5021, 0.5957], ["C", 0.5007, 0.8366, 0.596], ["C", 0.5011, 0.3337, 0.5974], ["C", 0.6695, 0.6697, 0.5967], ["C", 0.835, 0.0014, 0.5968], ["C", 0.6664, 0.1661, 0.5969], ["C", 0.8351, 0.5015, 0.598], ["C", 0.0032, 0.836, 0.5985], ["C", 0.004, 0.3367, 0.5959], ["Si", 0.1657, 0.6664, 0.5537], ["Si", 0.3324, 0.0007, 0.5549], ["Si", 0.1664, 0.1663, 0.555], ["Si", 0.3341, 0.4996, 0.5534], ["Si", 0.5008, 0.8346, 0.5535], ["Si", 0.5005, 0.3331, 0.5552], ["Si", 0.6679, 0.6671, 0.5549], ["Si", 0.8342, 0.9999, 0.5548], ["Si", 0.6661, 0.1668, 0.5548], ["Si", 0.8331, 0.4998, 0.5553], ["Si", 0.0008, 0.8345, 0.5556], ["Si", 0.0003, 0.3337, 0.5544], ["C", 0.1667, 0.5, 0.5404], ["C", 0.3333, 0.8333, 0.5404], ["C", 0.1667, 1.0, 0.5404], ["C", 0.3333, 0.3333, 0.5404], ["C", 0.5, 0.6667, 0.5404], ["C", 0.5, 0.1667, 0.5404], ["C", 0.6667, 0.5, 0.5404], ["C", 0.8333, 0.8333, 0.5404], ["C", 0.6667, 1.0, 0.5404], ["C", 0.8333, 0.3333, 0.5404], ["C", 0.0, 0.6667, 0.5404], ["C", 0.0, 0.1667, 0.5404], ["Si", 0.1667, 0.5, 0.4982], ["Si", 0.3333, 0.8333, 0.4982], ["Si", 0.1667, 1.0, 0.4982], ["Si", 0.3333, 0.3333, 0.4982], ["Si", 0.5, 0.6667, 0.4982], ["Si", 0.5, 0.1667, 0.4982], ["Si", 0.6667, 0.5, 0.4982], ["Si", 0.8333, 0.8333, 0.4982], ["Si", 0.6667, 1.0, 0.4982], ["Si", 0.8333, 0.3333, 0.4982], ["Si", 0.0, 0.6667, 0.4982], ["Si", 0.0, 0.1667, 0.4982], ["C", 0.1667, 0.6667, 0.4842], ["C", 0.3333, 0.0, 0.4842], ["C", 0.1667, 0.1667, 0.4842], ["C", 0.3333, 0.5, 0.4842], ["C", 0.5, 0.8333, 0.4842], ["C", 0.5, 0.3333, 0.4842], ["C", 0.6667, 0.6667, 0.4842], ["C", 0.8333, 0.0, 0.4842], ["C", 0.6667, 0.1667, 0.4842], ["C", 0.8333, 0.5, 0.4842], ["C", 0.0, 0.8333, 0.4842], ["C", 0.0, 0.3333, 0.4842], ["Si", 0.1667, 0.6667, 0.4421], ["Si", 0.3333, 0.0, 0.4421], ["Si", 0.1667, 0.1667, 0.4421], ["Si", 0.3333, 0.5, 0.4421], ["Si", 0.5, 0.8333, 0.4421], ["Si", 0.5, 0.3333, 0.4421], ["Si", 0.6667, 0.6667, 0.4421], ["Si", 0.8333, 0.0, 0.4421], ["Si", 0.6667, 0.1667, 0.4421], ["Si", 0.8333, 0.5, 0.4421], ["Si", 0.0, 0.8333, 0.4421], ["Si", 0.0, 0.3333, 0.4421], ["C", 1.0, 0.5, 0.4283], ["C", 0.1667, 0.8333, 0.4283], ["C", 0.0, 0.0, 0.4283], ["C", 0.1667, 0.3333, 0.4283], ["C", 0.3333, 0.6667, 0.4283], ["C", 0.3333, 0.1667, 0.4283], ["C", 0.5, 0.5, 0.4283], ["C", 0.6667, 0.8333, 0.4283], ["C", 0.5, 1.0, 0.4283], ["C", 0.6667, 0.3333, 0.4283], ["C", 0.8333, 0.6667, 0.4283], ["C", 0.8333, 0.1667, 0.4283], ["Si", 1.0, 0.5, 0.3861], ["Si", 0.1667, 0.8333, 0.3861], ["Si", 0.0, 0.0, 0.3861], ["Si", 0.1667, 0.3333, 0.3861], ["Si", 0.3333, 0.6667, 0.3861], ["Si", 0.3333, 0.1667, 0.3861], ["Si", 0.5, 0.5, 0.3861], ["Si", 0.6667, 0.8333, 0.3861], ["Si", 0.5, 1.0, 0.3861], ["Si", 0.6667, 0.3333, 0.3861], ["Si", 0.8333, 0.6667, 0.3861], ["Si", 0.8333, 0.1667, 0.3861], ["C", 0.1667, 0.6667, 0.372], ["C", 0.3333, 0.0, 0.372], ["C", 0.1667, 0.1667, 0.372], ["C", 0.3333, 0.5, 0.372], ["C", 0.5, 0.8333, 0.372], ["C", 0.5, 0.3333, 0.372], ["C", 0.6667, 0.6667, 0.372], ["C", 0.8333, 0.0, 0.372], ["C", 0.6667, 0.1667, 0.372], ["C", 0.8333, 0.5, 0.372], ["C", 0.0, 0.8333, 0.372], ["C", 0.0, 0.3333, 0.372], ["H", 0.1667, 0.6667, 0.3482], ["H", 0.3333, 0.0, 0.3482], ["H", 0.1667, 0.1667, 0.3482], ["H", 0.3333, 0.5, 0.3482], ["H", 0.5, 0.8333, 0.3482], ["H", 0.5, 0.3333, 0.3482], ["H", 0.6667, 0.6667, 0.3482], ["H", 0.8333, 0.0, 0.3482], ["H", 0.6667, 0.1667, 0.3482], ["H", 0.8333, 0.5, 0.3482], ["H", 0.0, 0.8333, 0.3482], ["H", 0.0, 0.3333, 0.3482], ["Si", 0.9983, 0.4973, 0.9993], ["Si", 0.1711, 0.8346, 0.9988], ["Si", 0.9972, 0.9951, 0.9967], ["Si", 0.1584, 0.3255, 0.9975], ["Si", 0.3289, 0.6645, 0.0087], ["Si", 0.3284, 0.1633, 0.9981], ["Si", 0.4978, 0.4987, 0.9988], ["Si", 0.6626, 0.8284, 0.9976], ["Si", 0.5021, 0.0049, 0.0012], ["Si", 0.6668, 0.3323, 0.0014], ["Si", 0.8282, 0.6599, 0.9981], ["Si", 0.834, 0.1663, 0.0019], ["C", 0.1633, 0.6655, 0.0146], ["C", 0.3346, 0.0008, 0.0138], ["C", 0.1629, 0.1631, 0.0128], ["C", 0.3288, 0.4959, 0.0131], ["C", 0.4986, 0.8338, 0.0132], ["C", 0.4979, 0.3316, 0.0128], ["C", 0.6642, 0.6651, 0.0132], ["C", 0.8303, 0.996, 0.0125], ["C", 0.6672, 0.1665, 0.0155], ["C", 0.8323, 0.4978, 0.014], ["C", 0.9991, 0.8296, 0.012], ["C", 0.9993, 0.3322, 0.0142], ["Si", 0.165, 0.6664, 0.057], ["Si", 0.3333, 0.0008, 0.0558], ["Si", 0.1651, 0.1653, 0.055], ["Si", 0.3321, 0.4983, 0.0565], ["Si", 0.5005, 0.8341, 0.0567], ["Si", 0.4999, 0.3332, 0.0554], ["Si", 0.6671, 0.6666, 0.0553], ["Si", 0.8335, 0.9986, 0.0552], ["Si", 0.6667, 0.1672, 0.0568], ["Si", 0.833, 0.4995, 0.0558], ["Si", 0.9998, 0.8331, 0.0547], ["Si", 0.9998, 0.3327, 0.0559], ["C", 0.1667, 0.5, 0.07], ["C", 0.3333, 0.8333, 0.07], ["C", 0.1667, 1.0, 0.07], ["C", 0.3333, 0.3333, 0.07], ["C", 0.5, 0.6667, 0.07], ["C", 0.5, 0.1667, 0.07], ["C", 0.6667, 0.5, 0.07], ["C", 0.8333, 0.8333, 0.07], ["C", 0.6667, 1.0, 0.07], ["C", 0.8333, 0.3333, 0.07], ["C", 0.0, 0.6667, 0.07], ["C", 0.0, 0.1667, 0.07], ["Si", 0.1667, 0.5, 0.1122], ["Si", 0.3333, 0.8333, 0.1122], ["Si", 0.1667, 1.0, 0.1122], ["Si", 0.3333, 0.3333, 0.1122], ["Si", 0.5, 0.6667, 0.1122], ["Si", 0.5, 0.1667, 0.1122], ["Si", 0.6667, 0.5, 0.1122], ["Si", 0.8333, 0.8333, 0.1122], ["Si", 0.6667, 1.0, 0.1122], ["Si", 0.8333, 0.3333, 0.1122], ["Si", 0.0, 0.6667, 0.1122], ["Si", 0.0, 0.1667, 0.1122], ["C", 0.1667, 0.6667, 0.1262], ["C", 0.3333, 0.0, 0.1262], ["C", 0.1667, 0.1667, 0.1262], ["C", 0.3333, 0.5, 0.1262], ["C", 0.5, 0.8333, 0.1262], ["C", 0.5, 0.3333, 0.1262], ["C", 0.6667, 0.6667, 0.1262], ["C", 0.8333, 0.0, 0.1262], ["C", 0.6667, 0.1667, 0.1262], ["C", 0.8333, 0.5, 0.1262], ["C", 0.0, 0.8333, 0.1262], ["C", 0.0, 0.3333, 0.1262], ["Si", 0.1667, 0.6667, 0.1683], ["Si", 0.3333, 0.0, 0.1683], ["Si", 0.1667, 0.1667, 0.1683], ["Si", 0.3333, 0.5, 0.1683], ["Si", 0.5, 0.8333, 0.1683], ["Si", 0.5, 0.3333, 0.1683], ["Si", 0.6667, 0.6667, 0.1683], ["Si", 0.8333, 0.0, 0.1683], ["Si", 0.6667, 0.1667, 0.1683], ["Si", 0.8333, 0.5, 0.1683], ["Si", 0.0, 0.8333, 0.1683], ["Si", 0.0, 0.3333, 0.1683], ["C", 1.0, 0.5, 0.1822], ["C", 0.1667, 0.8333, 0.1822], ["C", 0.0, 0.0, 0.1822], ["C", 0.1667, 0.3333, 0.1822], ["C", 0.3333, 0.6667, 0.1822], ["C", 0.3333, 0.1667, 0.1822], ["C", 0.5, 0.5, 0.1822], ["C", 0.6667, 0.8333, 0.1822], ["C", 0.5, 1.0, 0.1822], ["C", 0.6667, 0.3333, 0.1822], ["C", 0.8333, 0.6667, 0.1822], ["C", 0.8333, 0.1667, 0.1822], ["Si", 1.0, 0.5, 0.2243], ["Si", 0.1667, 0.8333, 0.2243], ["Si", 0.0, 0.0, 0.2243], ["Si", 0.1667, 0.3333, 0.2243], ["Si", 0.3333, 0.6667, 0.2243], ["Si", 0.3333, 0.1667, 0.2243], ["Si", 0.5, 0.5, 0.2243], ["Si", 0.6667, 0.8333, 0.2243], ["Si", 0.5, 1.0, 0.2243], ["Si", 0.6667, 0.3333, 0.2243], ["Si", 0.8333, 0.6667, 0.2243], ["Si", 0.8333, 0.1667, 0.2243], ["C", 0.1667, 0.6667, 0.2384], ["C", 0.3333, 0.0, 0.2384], ["C", 0.1667, 0.1667, 0.2384], ["C", 0.3333, 0.5, 0.2384], ["C", 0.5, 0.8333, 0.2384], ["C", 0.5, 0.3333, 0.2384], ["C", 0.6667, 0.6667, 0.2384], ["C", 0.8333, 0.0, 0.2384], ["C", 0.6667, 0.1667, 0.2384], ["C", 0.8333, 0.5, 0.2384], ["C", 0.0, 0.8333, 0.2384], ["C", 0.0, 0.3333, 0.2384], ["H", 0.1667, 0.6667, 0.2622], ["H", 0.3333, 0.0, 0.2622], ["H", 0.1667, 0.1667, 0.2622], ["H", 0.3333, 0.5, 0.2622], ["H", 0.5, 0.8333, 0.2622], ["H", 0.5, 0.3333, 0.2622], ["H", 0.6667, 0.6667, 0.2622], ["H", 0.8333, 0.0, 0.2622], ["H", 0.6667, 0.1667, 0.2622], ["H", 0.8333, 0.5, 0.2622], ["H", 0.0, 0.8333, 0.2622], ["H", 0.0, 0.3333, 0.2622], ["O", 0.0172, 0.0193, 0.8377], ["O", 0.8391, 0.7961, 0.7218], ["Dy", 0.8587, 0.9447, 0.7966], ["Dy", 0.6401, 0.3187, 0.7407], ["O", 0.1604, 0.7533, 0.7824], ["Dy", 0.2149, 0.4461, 0.8631], ["O", 0.1479, 0.3191, 0.9617], ["O", 0.8343, 0.7478, 0.904], ["O", 0.8284, 0.116, 0.8193], ["O", 0.9722, 0.1286, 0.7658], ["O", 0.6233, 0.9812, 0.7627], ["Si", 0.2576, 0.412, 0.728], ["O", 0.0532, 0.9338, 0.7815], ["O", 0.8512, 0.19, 0.6454], ["Dy", 0.445, 0.3526, 0.6815], ["O", 0.0088, 0.5068, 0.9639], ["O", 0.6544, 0.8388, 0.6464], ["O", 0.3629, 0.8309, 0.7042], ["O", 0.037, 0.6523, 0.7046], ["O", 0.5293, 0.5824, 0.9062], ["Dy", 0.6368, 0.6223, 0.7403], ["Dy", 0.3548, 0.0027, 0.9281], ["O", 0.7092, 0.1878, 0.9152], ["Dy", 0.2527, 0.1334, 0.7601], ["Dy", 0.8059, 0.9103, 0.9246], ["O", 0.2201, 0.2419, 0.8741], ["O", 0.9524, 0.1332, 0.9092], ["O", 0.4454, 0.2298, 0.9085], ["Dy", 0.6358, 0.1315, 0.8034], ["O", 0.6693, 0.7076, 0.7902], ["Dy", 0.4084, 0.6344, 0.9338], ["O", 0.3204, 0.1508, 0.9624], ["O", 0.7945, 0.2999, 0.7077], ["O", 0.5329, 0.0333, 0.9639], ["O", 0.834, 0.6744, 0.6489], ["Dy", 0.8154, 0.8498, 0.6757], ["Dy", 0.1089, 0.8715, 0.8235], ["O", 0.2435, 0.2551, 0.7165], ["O", 0.3799, 0.7199, 0.7875], ["O", 0.424, 0.6346, 0.8477], ["Dy", 0.6627, 0.1295, 0.6747], ["O", 0.6899, 0.4618, 0.8826], ["Dy", 0.1749, 0.1709, 0.9239], ["Dy", 0.7203, 0.5215, 0.8026], ["O", 0.4951, 0.1725, 0.7018], ["O", 0.1342, 0.4216, 0.7075], ["Dy", 0.8387, 0.5046, 0.6796], ["Si", 0.6819, 0.175, 0.9498], ["Dy", 0.0019, 0.7356, 0.9302], ["Si", 0.2377, 0.6934, 0.8058], ["Si", 0.1767, 0.1644, 0.8416], ["O", 0.223, 0.4696, 0.9107], ["Dy", 0.0124, 0.3139, 0.7942], ["Dy", 0.0024, 0.3723, 0.9252], ["Dy", 0.4219, 0.5305, 0.8006], ["O", 0.5345, 0.4626, 0.8339], ["Dy", 0.8098, 0.1299, 0.7388], ["O", 0.6716, 0.3272, 0.6485], ["Dy", 0.198, 0.6325, 0.6824], ["O", 0.1351, 0.5283, 0.8177], ["O", 0.5123, 0.4141, 0.7689], ["O", 0.3943, 0.8203, 0.9118], ["O", 0.9764, 0.3517, 0.8692], ["O", 0.1525, 0.9589, 0.9115], ["O", 0.8034, 0.5595, 0.7573], ["O", 0.1867, 0.3544, 0.6459], ["O", 0.4806, 0.9945, 0.6467], ["O", 0.6389, 0.8208, 0.9617], ["Dy", 0.3901, 0.8915, 0.7515], ["O", 0.2167, 0.9621, 0.7302], ["O", 0.812, 0.6389, 0.9624], ["O", 0.1807, 0.8148, 0.6483], ["O", 0.2673, 0.7969, 0.8353], ["O", 0.4177, 0.5371, 0.7172], ["O", 0.9871, 0.986, 0.9605], ["O", 0.648, 0.476, 0.7057], ["O", 0.3297, 0.1629, 0.6488], ["O", 0.6701, 0.314, 0.9637], ["O", 0.1946, 0.8339, 0.9633], ["O", 0.992, 0.5626, 0.9053], ["Dy", 0.6618, 0.659, 0.8673], ["Dy", 0.0053, 0.7597, 0.7438], ["O", 0.8033, 0.2858, 0.7718], ["O", 0.0128, 0.5054, 0.6483], ["O", 0.7181, 0.3427, 0.829], ["O", 0.8134, 0.0442, 0.6951], ["Dy", 0.8923, 0.5044, 0.8626], ["Dy", 0.4589, 0.8413, 0.8662], ["Dy", 0.8036, 0.1239, 0.8693], ["O", 0.8921, 0.6803, 0.8341], ["O", 0.685, 0.8854, 0.8788], ["O", 0.4535, 0.1136, 0.7704], ["O", 0.192, 0.2995, 0.8208], ["Dy", 0.6095, 0.4496, 0.9278], ["O", 0.8216, 0.1756, 0.9649], ["O", 0.502, 0.505, 0.6468], ["O", 0.4822, 0.4972, 0.9631], ["Dy", 0.0259, 0.2226, 0.6767], ["Dy", 0.3013, 0.9835, 0.6831], ["Dy", 0.5131, 0.2666, 0.8597], ["O", 0.0003, 0.0166, 0.6494], ["O", 0.5703, 0.0725, 0.8529], ["O", 0.2916, 0.1125, 0.832], ["O", 0.2283, 0.4083, 0.7636]]}, "definitions": "The barrier for holes is the channel's valence edge less the insulator's, and that for electrons is the insulator's conduction edge less the channel's. By our own rule, the glass's valence edge passes over one filled level for every 20 anions, which in oxides usually puts it 0.2 to 0.7 eV under the highest, and with nitrogen can put it further. Its conduction edge passes over up to as many empty levels that are spread over fewer than ten atoms.", "run_times": ["r²SCAN and HSE06 on the channel's crystal in our DFT code (8 atoms): 8 s on 16 vCPUs (Intel Xeon).", "melt, quench and vibrations of the glass with PET-MAD, 6 runs (102 atoms): 1,871 to 2,344 s each on 4 vCPUs (AMD EPYC, Intel Xeon).", "r²SCAN relaxation of the glass in our DFT code, 6 runs (102 atoms): 235 to 372 s each on 16 vCPUs (AMD EPYC, Intel Xeon).", "levels of the glass in our DFT code, once with HSE06 and twice with dielectric-dependent PBE0, 6 runs (102 atoms): 291 to 630 s each on 16 vCPUs (AMD EPYC, Intel Xeon).", "melt and quench of the insulator on the channel with PET-MAD, 10 runs (272 atoms): 1,136 to 2,006 s each on 16 vCPUs (AMD EPYC).", "r²SCAN relaxation of the stack in our DFT code, 10 runs (368 atoms): 207 to 500 s each on 16 vCPUs (Intel Xeon)."]}